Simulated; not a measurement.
{"formula": "YSF", "space_group": "R-3m", "property": "lattice thermal conductivity", "of": {"temperature_K": 600}, "method": {"name": "the phonons' Boltzmann equation with three-phonon, four-phonon and isotope scattering, and wave-like tunnelling between branches, on forces from r²SCAN", "program": "The DFT code, phono3py 4.13 and FourPhonon 1.3, with our own scripts for the force constants", "known_error": "In our test of r²SCAN near 300 K on 7 crystals with such strongly damped phonons, it was typically a factor of 1.4 from the measured value, and mostly too low."}, "notes": ["The crystal is taken as perfectly ordered, and any mixing of its elements on one kind of site, as in a solid solution, would usually lower the conductivity, and greatly if their masses differ widely.", "The conductivity is a mean over directions, for the perfect lattice as it is at 0 K, whether or not that survives to this temperature.", "The force constants were fitted to the forces in 124 randomly displaced supercells, with Born charges found by perturbation theory with r²SCAN.", "The strongest bonds set the cubic forces' share, which says little of a loosely held atom.", "The carriers' medians are weighted by the heat that each mode carries, and that of the free path needn't be the product of the other two. These medians follow whichever modes still carry the heat, so more scattering can raise them.", "Branches are counted from the lowest at each wavevector.", "The phonons' mesh has 2,025 wavevectors, and a listed mode's share of the heat is that of all its equivalent wavevectors together. The modes nearest Γ also stand for the longer waves that the mesh misses, so their shares, and those of the lowest frequencies, depend on the mesh.", "Tunnelling between branches is in the conductivity, and is left out of the shares of the heat and of the medians.", "An element's sites are numbered in the order in which the structure lists them.", "Wavevectors q are in the reciprocal axes of the conventional cell.", "The remaining notes are on the crystal's structure and ground state.", "The gap in r²SCAN is typically 20 to 30% too narrow, by our tests."], "caution": "Some of these results are doubtful; see the notes after them.", "structure": {"cell": {"a": 3.998, "c": 25.362}, "sites": [["Y", "3a", 0, 0, 0], ["Y", "3b", 0, 0, 0.5], ["S", "6c", 0, 0, 0.1088], ["F", "6c", 0, 0, 0.3198]], "relaxed_in": "r²SCAN", "starting_structure": "a calculated one from the Open Quantum Materials Database"}, "values": {"conductivity_W_per_m_K": 3.0, "conductivity_by_axis_W_per_m_K": {"a": 3.1, "b": 3.1, "c": 2.6}, "isotopically_pure_conductivity_W_per_m_K": 3.0, "conductivity_in_100_nm_grains_W_per_m_K": 2.4, "conductivity_by_axis_within_one_100_nm_grain_W_per_m_K": {"a": 2.7, "b": 2.7, "c": 1.9}, "frequency_below_which_heat_is_carried_in_100_nm_grains_cm-1": {"50%": 76, "90%": 189}, "percent_of_heat_by_the_lowest_three_branches_in_100_nm_grains": 58, "lattice_thermal_diffusivity_mm2_per_s": 1.4, "isochoric_heat_capacity_MJ_per_m3_K": 2.06, "heat_carriers": {"median_free_path_nm": 12, "median_speed_km_per_s": 2.9, "median_lifetime_ps": 3.5, "percent_of_heat_capacity_that_carries_half_the_heat": 1.7}, "frequency_below_which_heat_is_carried_cm-1": {"50%": 65, "90%": 174}, "percent_of_heat_by_frequency_cm-1": {"0 to 25": 8, "25 to 50": 29, "50 to 75": 20, "75 to 100": 15, "100 to 125": 9, "125 to 150": 5, "150 to 175": 4, "175 to 200": 3, "200 to 225": 2, "225 to 250": 1, "over 250": 5}, "percent_of_heat_by_branch": {"1": 26, "2": 22, "3": 16, "4": 9, "5": 12, "6": 7, "7 to 18": 9}, "modes_that_carry_the_most_heat": [{"branch": 3, "at": "q = (1/15, 0, 0)", "equivalent_wavevectors": 6, "frequency_cm-1": 39, "speed_km_per_s": 5.9, "lifetime_ps": 11, "percent_of_heat": 3.0}, {"branch": 1, "at": "q = (1/15, 0, 0)", "equivalent_wavevectors": 6, "frequency_cm-1": 16, "speed_km_per_s": 2.5, "lifetime_ps": 55, "percent_of_heat": 2.8}, {"branch": 3, "at": "q = (0, 0, 1/3)", "equivalent_wavevectors": 2, "frequency_cm-1": 28, "speed_km_per_s": 6.3, "lifetime_ps": 38, "percent_of_heat": 2.6}, {"branch": 3, "at": "q = (0, 1/15, 1/3)", "equivalent_wavevectors": 6, "frequency_cm-1": 45, "speed_km_per_s": 5.7, "lifetime_ps": 10, "percent_of_heat": 2.1}, {"branch": 3, "at": "q = (1/15, 0, 1/3)", "equivalent_wavevectors": 6, "frequency_cm-1": 41, "speed_km_per_s": 5.3, "lifetime_ps": 12, "percent_of_heat": 2.1}, {"branch": 1, "at": "q = (1/15, 1/15, 1/3)", "equivalent_wavevectors": 12, "frequency_cm-1": 33, "speed_km_per_s": 3.4, "lifetime_ps": 12, "percent_of_heat": 1.5}, {"branch": 2, "at": "q = (1/15, 0, 1/3)", "equivalent_wavevectors": 6, "frequency_cm-1": 28, "speed_km_per_s": 3.6, "lifetime_ps": 17, "percent_of_heat": 1.4}, {"branch": 1, "at": "q = (0, 0, 1/3)", "equivalent_wavevectors": 2, "frequency_cm-1": 10, "speed_km_per_s": 2.2, "lifetime_ps": 160, "percent_of_heat": 1.4}], "heat_capacity_weighted_anharmonic_linewidth_percent_of_frequency": 7.1, "cubic_forces_at_classical_thermal_displacements_percent_of_harmonic": 25, "four_phonon_percent_of_heat_carrying_phonons_scattering": 14, "tunnelling_percent_of_conductivity": 11}, "ground_state": {"method": "r²SCAN", "program": "dft", "energy_above_hull_meV_per_atom": 32, "magnetic_order": "none"}, "notes_on_the_results": {"notes": ["The conductivity would be 15% higher without four-phonon scattering, and 1% higher in the relaxation-time approximation.", "Our own correction for the longest sound waves, which phono3py's mesh samples poorly, gives 7% of the conductivity.", "The grains' walls are taken to scatter every phonon. The conductivity in grains includes 0.33 W/(m K) of tunnelling, which was calculated again with the walls' scattering added to the modes' widths. The values by axis within one grain include tunnelling.", "Tunnelling isn't calculated again for the mean values without four-phonon scattering and with one isotope of each element, but is held at 0.34 W/(m K).", "By the fitted force constants, the lowest optical mode at Γ is 55 cm⁻¹, moving the atoms mostly perpendicular to c, with 73% of its kinetic energy on Y (43% on Y1 and 30% on Y2), 15% on S and 12% on F; and the lowest mode of the waves that double the cell, at q = (0, 0, 3/2), is 40 cm⁻¹, moving the atoms mostly perpendicular to c, with 75% of its kinetic energy on Y (75% on Y1) and 25% on F. Under 40 cm⁻¹ the fit can be off by tens of cm⁻¹, and can hide a weak instability. A mode can be low because its atoms are heavy, so these shares needn't show which atom is held most loosely.", "At 600 K its phonons are strongly damped. Heat then also shifts their frequencies, which is left out, and can change the value by a third or more.", "A separate calculation of its harmonic spectrum, by frozen waves, found no imaginary mode at its own wavevectors.", "The remaining notes are on the crystal's structure and ground state.", "The crystal lies 32 meV per atom above another structure of this formula, one from the Materials Project in space group P4/nmm."]}, "run_times": {"this_property": ["Drawing of randomly displaced supercells: 1 s on 4 vCPUs (Intel Xeon).", "r²SCAN single point, 128 runs: from 7 s (18 atoms, 2×2×2 k-mesh) to 24 s (30 atoms, 2×2×2 k-mesh) on 4 vCPUs (Intel Xeon), summing to 28 min.", "r²SCAN DFPT permittivity and Born charges with their ground state (6 atoms, 100 k-points, further k-points of its own for the field's response): 21 s on 4 vCPUs (Intel Xeon).", "phono3py and FourPhonon, phonon Boltzmann transport with three-phonon scattering and randomly sampled four-phonon processes, after a fit of force constants to given forces (6 atoms, 2,025 three-phonon q-points): 3.1 min on 16 vCPUs (AMD EPYC).", "Together these used 2.7 vCPU-hours."]}}